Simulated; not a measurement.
{"formula": "Ca8Zn2Ga", "space_group": "Cm", "property": "plasma frequency and Fermi velocity", "method": {"name": "r²SCAN", "program": "The DFT code and BoltzTraP2 26.3.1", "known_error": "In our tests on 28 metals, its plasma frequencies missed the measured ones by 13% in the median and were mostly too high, most of all in the magnets Fe and FeSn, at 1.7 and 2.6 times the measured."}, "notes": ["BoltzTraP2 interpolated the bands from 1297 irreducible k-points. The sums over the Fermi surface are at 300 K, without spin–orbit coupling. The plasma frequency is Drude's, unscreened. All electrons are taken to have one mean free path λ, which isn't calculated. Correlations that make electrons heavier are left out.", "These are the figures of the magnetic order that is given, and can change much with that order."], "caution": "The crystal's structure or ground state is in some doubt; see the notes after the results.", "values": {"plasma_frequency_eV": 1.91, "rms_fermi_velocity_1e5_m_per_s": 2.71, "resistivity_times_mean_free_path_1e-16_ohm_m2": 39.7, "lowest_plasma_frequency_eV": 1.65, "highest_plasma_frequency_eV": 2.09, "resistivity_times_mean_free_path_along_best_axis_1e-16_ohm_m2": 34.5, "resistivity_times_mean_free_path_along_worst_axis_1e-16_ohm_m2": 52.6, "spin_polarisation_of_current_percent": -40}, "structure": {"cell": {"a": 9.206, "b": 13.856, "c": 6.141, "beta": 108.5}, "sites": [["Ca", "2a", 0, 0, 0], ["Ca", "2a", 0.2788, 0, 0.6202], ["Ca", "4b", 0.1315, 0.2824, 0.8018], ["Ca", "4b", 0.3416, 0.371, 0.3902], ["Ca", "4b", 0.4343, 0.1301, 0.1943], ["Zn", "4b", 0.1448, 0.1871, 0.3173], ["Ga", "2a", 0.635, 0, 0.962]], "relaxed_in": "r²SCAN", "starting_structure": "a calculated one from the Alexandria database"}, "ground_state": {"method": "r²SCAN", "program": "dft", "energy_above_hull_meV_per_atom": 86, "magnetic_order": "ferromagnetic", "kind_of_order_is_decided_in_this_method": false}, "notes_on_the_results": {"notes": ["The plasma frequency is 2.09 eV at 4° from a, 1.97 along b and 1.65 at 4° from the normal to the ab plane, with a root mean square of 1.91.", "The resistivity times λ is 34.5 × 10⁻¹⁶ Ω m² at 2° from a, 36.4 along b and 52.6 at 2° from the normal to the ab plane, with a harmonic mean of 39.7.", "The mean plasma frequency is 1.05 eV for the majority spin and 1.60 eV for the minority spin, which add in squares. In these sums the two spins have 0.26 and 0.38 states per eV and atom, with root-mean-square velocities of 2.35 and 2.93 × 10⁵ m/s. With one relaxation time, the current's spin polarisation is 40%, in favour of the minority spin.", "The remaining notes are on the crystal's structure and ground state.", "The magnetic order is undecided, since a rougher run with opposed spins, which are slight within the atomic spheres, ended near or below parallel spins and wasn't followed up. DFT often gives a metal weak moments that the real one lacks, so this one's may not be real."]}, "run_times": {"this_property": ["r²SCAN single point with band energies, 8 runs (11 atoms, 288 k-points, spin-polarised): from 2.7 min (bands at 63 k-points) to 6.1 min (bands at 648 k-points) on 16 vCPUs (Intel Xeon), summing to 37 min.", "BoltzTraP2, band interpolation and Boltzmann transport, 4 runs (11 atoms): from 4 s (17 bands, 172 irreducible k-points) to 13 s (17 bands, 1,297 irreducible k-points) on 4 vCPUs (AMD EPYC), summing to 29 s.", "Together these used 10 vCPU-hours."]}}